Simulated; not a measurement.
{"title": "Diffusion of Na through Ru₂Al₃, by Al vacancies", "series": ["Guests in Ru₂Al₃, on the Al site", "Na in intermetallic compounds, on a host atom's site"], "method": "Plane-wave PAW DFT in our DFT code, in a neutral periodic cell of the ideal crystal, of fixed size, at 0 K, with no zero-point energy or spin–orbit coupling. The learned potential PET-MAD-S 1.6 proposed starting structures, and gives none of the values. r²SCAN relaxed them with quicker settings: a 2×2×2 k-mesh, a smearing of 0.2 eV, coarser grids, larger cores for a host's late metals, and plane waves that fade out around 390 eV. r²SCAN's energies are single points at those structures, on a 5×5×5 mesh (interpolated from a coarser one) with that cutoff at 450 eV and a search for lower electronic and magnetic states, and are extrapolated from a smearing of 0.1 eV to none. PBEsol, RPBE and optB86b-vdW gave single points on the coarse mesh, with spin only where r²SCAN has moments and with those structures stretched to each one's own lattice, and take r²SCAN's correction for the mesh.", "search": "The potential found 23 forms and tried 106 paths between them. r²SCAN then made 24 relaxations, screened the saddles that could matter by single points, and made 3 climbing-image elastic bands, from bent starts. No saddle's vibrations were calculated. The search allows one vacancy, within 5.0 Å of the guest, and at most one host atom on a wrong site, so it leaves out clusters of vacancies. This is diffusion through the perfect lattice, while in a real film grain boundaries are often much faster.", "definitions": "The migration barrier is the highest saddle of the lowest path found on which the guest can travel without end, over the defect's lowest form. The pair has to travel as a whole, so the vacancy must also get round the guest, or leave it and come back. A binding energy is positive where the two attract. The activation energies are the highest saddle over the lone guest on its site, with and without the cost of making the vacancy, and hold at low temperature while few guests are paired. But where a vacancy costs less than the binding energy, most guests on these sites are paired in equilibrium, so the one with equilibrium vacancies counts from the pair, and equals the migration barrier. Clusters aren't allowed for. A guest that prefers another sort of site has to pay that difference too. A removed host atom goes to a reservoir at either of two limits. Each is where the host meets that pure element (hexagonal close-packed Ru; face-centred cubic Al) or, if that comes first, where the other element's vacancies cost nothing. Each method has its own limits, which are named as in r²SCAN. These are outer bounds, which ignore antisites, the host's other compounds and any that the guest would form. A relaxation volume is by how much the defect would swell the crystal at a fixed shape (which the bulk modulus also assumes), and directions are on the conventional cell's three axes.", "known_errors": "Against measurements, the main method's activation energies with equilibrium vacancies, taken at a pure element's chemical potential or midway between the two and not at these records' narrower limits, were 51% off on average (2.25 eV, and at worst 101% too high, for Mo in MoSi₂) for 10 cases in TiC, ZrC, NbC, NiAl, MoSi₂, TiSi₂, CoSi₂ and TiN, and 9 were too high. That misses our mark for the values. The other functionals erred alike. The cell's size and the search's limits explain a part. The rest, which wasn't tested, is probably that real samples are off stoichiometry, and diffuse by clusters of defects or along boundaries. So diffusion in a real film may be many decades faster. The barrier wasn't checked apart from the other terms. In tests, a final mesh 1.6 times as dense moved 9 barriers by 0.01 eV on average (0.4% of their size, and 0.03 eV at most), and 21 vacancies' formation energies by 0.03 eV on average (1.4% of their size, and 0.13 eV at most). Cells of twice the size moved 14 barriers by 0.09 eV on average (3.0% of their size, and 0.39 eV at most), and 12 vacancies' formation energies by 0.07 eV on average (2.3% of their size, and 0.29 eV at most). VASP in our DFT code's place moved 7 barriers by 0.01 eV on average (0.3% of their size, and 0.02 eV at most), and 4 vacancies' formation energies by 0.01 eV on average (0.3% of their size, and 0.02 eV at most). The search can miss a lower path or form. Of 53 routes that a test searched again, twice as hard and with other potentials, 4 ended with a saddle or a resting form over 0.1 eV lower, and 2 with one that much higher, by up to 23% of the barrier. Binding energies are less sure in proportion. The denser mesh moved 7 of them by 0.03 eV on average (9% of their size, and 0.06 eV at most), and the larger cells moved 10 by 0.04 eV (10%, and 0.14 eV at most).", "doubts": ["Some of these results are doubtful; see the notes after them."], "host": {"name": "Ru₂Al₃", "structure": "Os₂Al₃ type", "space_group": "I4/mmm (139)", "r²SCAN lattice constants, Å": [3.077, 3.077, 14.287], "r²SCAN bulk modulus, GPa": 194, "supercell": "125 sites, at least 13.01 Å from their images", "formation energy, eV per atom": {"r²SCAN": -0.77, "PBEsol": -0.67, "RPBE": -0.67, "optB86b-vdW": -0.67}, "r²SCAN mean Bader charges, e": {"Ru": -2.96, "Al": 1.98}, "r²SCAN chemical potentials, in eV from the pure elements'": {"Ru-rich": {"Ru": 0.0, "Al": -1.28}, "Al-rich": {"Ru": -1.91, "Al": 0.0}}}, "values": {"migration barrier, eV": {"r²SCAN": 1.38, "PBEsol": 1.24, "RPBE": 1.22, "optB86b-vdW": 1.18}, "vacancy's formation energy, eV": {"against pure Al": {"r²SCAN": 3.28, "PBEsol": 3.15, "RPBE": 2.89, "optB86b-vdW": 2.98}, "Ru-rich": {"r²SCAN": 2.0, "PBEsol": 2.03, "RPBE": 1.77, "optB86b-vdW": 1.87}, "Al-rich": {"r²SCAN": 3.28, "PBEsol": 3.15, "RPBE": 2.89, "optB86b-vdW": 2.98}}, "activation energy with equilibrium vacancies, eV": {"Ru-rich": {"r²SCAN": 3.05, "PBEsol": 2.99, "RPBE": 2.69, "optB86b-vdW": 2.79}, "Al-rich": {"r²SCAN": 4.33, "PBEsol": 4.11, "RPBE": 3.81, "optB86b-vdW": 3.91}}, "binding energy of the lowest pair, eV": {"r²SCAN": 0.33, "PBEsol": 0.28, "RPBE": 0.3, "optB86b-vdW": 0.25}, "activation energy at a fixed concentration of vacancies, eV": {"r²SCAN": 1.05, "PBEsol": 0.96, "RPBE": 0.91, "optB86b-vdW": 0.92}, "the path's highest hop that moves the guest": {"in which": "the guest moves 1.92 Å", "its top over the lowest pair, eV": {"r²SCAN": 0.26, "PBEsol": 0.23, "RPBE": 0.22, "optB86b-vdW": 0.24}}, "directions": "That barrier is for travel within the (0 0 1) plane or any equivalent. A vacancy that goes further than 5.0 Å from the guest wasn't tried, and might open more directions at that barrier.", "migration barrier in all three dimensions (an upper bound), eV": {"r²SCAN": 3.77, "PBEsol": 3.51, "RPBE": 3.34, "optB86b-vdW": 3.4}, "agreement": "r²SCAN, PBEsol, RPBE and optB86b-vdW put the migration barrier from 1.18 to 1.38 eV, a spread of 14% of r²SCAN's value."}, "rates": {"about": "Each is log₁₀ of a rate in s⁻¹, as ν exp(−E/kT) with that functional's energy. ν is 6.2 THz, the frequency in a sine-shaped well of the limiting hop's r²SCAN height, length and mass. That leaves out the entropy and the number of equivalent hops, which can add two or more decades, and an error of 0.1 eV is 0.75 decades at 400 °C.", "one pair's passages over the highest saddle": {"100 °C": {"r²SCAN": -5.8, "PBEsol": -3.9, "RPBE": -3.6, "optB86b-vdW": -3.1}, "400 °C": {"r²SCAN": 2.5, "PBEsol": 3.5, "RPBE": 3.7, "optB86b-vdW": 4.0}, "800 °C": {"r²SCAN": 6.3, "PBEsol": 7.0, "RPBE": 7.1, "optB86b-vdW": 7.3}}}, "the lowest form, in r²SCAN": {"form": "The guest is on a site of Al, 0.39 Å from its centre. Empty site: Al (2.3 Å from the guest).", "guest's nearest atoms' distances, Å": {"Al": [2.64, 2.64, 2.79, 2.83, 2.83, 3.04, 3.26, 3.26], "Ru": [2.65, 2.71, 2.71, 2.82, 2.93]}, "guest's Bader charge, e": 0.74, "guest's Bader volume, Å³": 6.8, "guest's moment, μB": 0.0, "relaxation volume, Å³": -1.4, "atoms around the guest (x y z from it, Å)": "Al 1.78 1.35 -1.41; Al -1.35 -1.78 -1.41; Ru -1.37 1.37 1.82; Ru -1.36 -1.75 1.57; Ru 1.75 1.36 1.57; Al 1.72 -1.72 -1.37; Ru 0.21 -0.21 -2.80; Al 0.16 2.81 0.26; Al -2.81 -0.16 0.26; Ru 1.76 -1.76 1.55; Al 0.26 -0.26 3.02; Al 0.20 -3.24 0.28; Al 3.24 -0.20 0.28"}, "the highest saddle, in r²SCAN": {"on a hop in which": "an atom of Al moves 2.56 Å", "that atom's nearest atoms' distances, Å": {"Ru": [2.45, 2.49, 2.97, 3.14, 3.18], "Al": [2.55, 2.59, 2.64, 3.14], "Na": [2.61]}, "guest's nearest atoms' distances, Å": {"Ru": [2.6, 2.64, 2.66, 2.75, 2.86], "Al": [2.61, 2.65, 2.66, 2.77, 2.87, 2.94, 2.97, 3.05]}, "guest's Bader charge, e": 0.72, "guest's Bader volume, Å³": 6.3, "guest's moment, μB": 0.0, "relaxation volume, Å³": -1.3, "atoms around the guest (x y z from it, Å)": "Ru -1.50 1.56 1.44; Al 2.35 0.84 -0.76; Ru 1.71 -1.51 1.32; Al -1.49 1.54 -1.56; Ru -1.52 -1.62 1.45; Al -1.47 -1.58 -1.55; Ru 1.67 1.55 1.53; Al 1.67 -1.59 -1.54; Ru 0.11 -0.01 -2.85; Al 0.06 -0.05 2.87; Al 0.17 2.93 0.08; Al -2.97 -0.03 0.13; Al 0.09 -3.05 0.13"}, "path": {"about": "Energies here are r²SCAN's with the quicker settings, over form A, which is the lowest with the final ones. These hops can be repeated without end, and each round advances the guest by 1.54 Å along [0 1 0] on average.", "forms": {"A": {"energy, eV": 0.0, "form": "The guest is on a site of Al, 0.39 Å from its centre. Empty site: Al (2.3 Å from the guest)."}, "B": {"energy, eV": 0.6, "form": "The guest is on a site of Al, 0.06 Å from its centre. Empty site: Al (3.1 Å from the guest)."}}, "hops": [{"from": "A", "to": "B", "in which": "an atom of Al moves 2.56 Å", "top, eV": 1.4}, {"from": "B", "to": "A", "in which": "an atom of Al moves 2.56 Å", "top, eV": 1.4}, {"from": "A", "to": "A", "in which": "the guest moves 1.92 Å", "top, eV": 0.23}]}, "notes_on_the_results": {"doubts": ["A host atom's hop limits the path, and atoms can take wrong sites well under its top. Cycles with two host atoms on wrong sites weren't tried, so the barrier is an upper bound."]}, "run_times": ["r²SCAN relaxation of the perfect supercell, in our DFT code (125 atoms): 48 s on 16 vCPUs (AMD EPYC).", "r²SCAN single points at the full cutoff, on the fine mesh with a search for lower electronic states, and on the coarse mesh, in our DFT code, 7 runs (124 to 125 atoms): 29 to 45 s each on one H100.", "single points in PBEsol, RPBE, optB86b-vdW, in our DFT code, 4 runs (124 to 125 atoms): 12 to 21 s each on one H100.", "relaxations of a reference crystal or molecule in each functional, in our DFT code, 8 runs (1 to 5 atoms): 5 to 53 s each on 8 vCPUs (AMD EPYC).", "a search for forms and paths with the learned potential PET-MAD-S 1.6, which only proposes structures (124 atoms): 1,833 s on 8 vCPUs (AMD EPYC).", "a stretch of the search for the lowest path, which is many r²SCAN relaxations and elastic bands, in our DFT code (124 atoms): 105 s on one H100.", "a search for single sites' forms with the learned potential PET-MAD-S 1.6, which only proposes structures, 2 runs (124 to 125 atoms): 116 to 643 s each on 4 vCPUs (AMD EPYC).", "r²SCAN relaxations of one site, in our DFT code, 2 runs (124 to 125 atoms): 109 to 258 s each on 8 vCPUs (AMD EPYC, AMD EPYC 9755)."]}